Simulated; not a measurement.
{"formula": "SrAgSb", "space_group": "P-62m", "property": "electric field gradients and quadrupole couplings", "method": {"name": "r²SCAN+rVV10", "program": "dft", "known_error": "These runs use's own PAW data, which differ from the ground state's."}, "notes": ["The gradients are for atoms at rest. Vzz is the tensor's principal value of largest size. A coupling is the size of eQVzz/h, for the isotope's tabulated quadrupole moment Q (Stone, IAEA, INDC(NDS)-0833, 2021). A site's number counts its element's sites in the structure's order.", "Spin–orbit coupling is left out, which can move the gradients at and beside Sb. In our tests it moved some heavy elements' by next to nothing, and Bi's in Bi₂Se₃ by over half.", "The remaining notes are on the crystal's structure and ground state.", "The ground state's two gaps alone don't show whether spin–orbit coupling has inverted the bands."], "caution": "Some of these results are doubtful; see the notes after them.", "values": {"sites": {"Sr": {"Vzz_1e21_V_per_m2": 3.22, "asymmetry": 0.13, "isotope": "87Sr", "quadrupole_coupling_size_MHz": 23.7, "highest_NQR_line_MHz": 3.95}, "Ag": {"Vzz_1e21_V_per_m2": 1.88, "asymmetry": 0.15}, "Sb1": {"Vzz_1e21_V_per_m2": 17.9, "asymmetry": 0.0, "Vzz_axis": "along c", "isotope": "121Sb", "quadrupole_coupling_size_MHz": 236, "highest_NQR_line_MHz": 70.7}, "Sb2": {"Vzz_1e21_V_per_m2": -20.6, "asymmetry": 0.0, "Vzz_axis": "along c", "isotope": "121Sb", "quadrupole_coupling_size_MHz": 271, "highest_NQR_line_MHz": 81.3}}}, "structure": {"cell": {"a": 7.698, "c": 4.714}, "sites": [["Sr", "3f", 0.4228, 0, 0], ["Ag", "3g", 0.7582, 0, 0.5], ["Sb", "1a", 0, 0, 0], ["Sb", "2d", "1/3", "2/3", 0.5]], "relaxed_in": "r²SCAN+rVV10", "starting_structure": "a calculated one from the Open Quantum Materials Database"}, "ground_state": {"method": "r²SCAN+rVV10", "program": "dft", "energy_above_hull_meV_per_atom": 57, "magnetic_order": "none"}, "notes_on_the_results": {"notes": ["By Löwdin's projections in the DFT code, Sb1's p orbital along the axis of Vzz holds 1.30 electrons, and the two across it 1.37 each on average; Sb2's p orbital along the axis of Vzz holds 1.40 electrons, and the two across it 1.30 each on average. These counts move charge from anions to cations, so they compare only between sites with like neighbours, and to about 0.03 electron. In our tests an imbalance of under 0.2 electron followed the gradient poorly.", "At Sr and Ag, a coarser mesh of k-points may change the gradient by up to a quarter, or by 0.04 × 10²¹ V/m² where it is small.", "The remaining notes are on the crystal's structure and ground state.", "The crystal lies 57 meV per atom above another structure of this formula, one built by analogy with a form of CaAgSb, in space group P6_3/mmc.", "The ground state's bands, in r²SCAN+rVV10, touch or overlap only slightly, and that functional can close a real gap."]}, "run_times": {"this_property": ["r²SCAN+rVV10 single point with electric field gradients (9 atoms, 2,057 k-points): 2.2 min on 4 vCPUs (Intel Xeon).", "r²SCAN+rVV10 single point with electric field gradients on a coarser k-mesh as a check (9 atoms, 1,134 k-points): 59 s on 4 vCPUs (Intel Xeon).", "r²SCAN+rVV10 single point (9 atoms, 200 k-points): 20 s on 4 vCPUs (AMD EPYC).", "Together these used 14 vCPU-minutes."]}}